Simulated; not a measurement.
{"formula": "C16H8Cl2CuN2O4", "space_group": "P2_1", "property": "electric field gradients and quadrupole couplings", "method": {"name": "r²SCAN+rVV10", "program": "dft", "known_error": "In our tests on 74 crystals, none a known magnet or with a U, 83 quadrupole couplings lay typically 10% from the measured ones, but small ones can be far off, and in four salts with nearly degenerate d orbitals Fe's Mössbauer splittings were mostly 1.6 to 3 times too large."}, "notes": ["The gradients are for atoms at rest. Vzz is the tensor's principal value of largest size. A coupling is the size of eQVzz/h, for the isotope's tabulated quadrupole moment Q (Stone, IAEA, INDC(NDS)-0833, 2021). A site's number counts its element's sites in the structure's order.", "The gradients are those of the magnetic state, whose order, uneven filling of the orbitals or slight distortion can give a site a gradient or an asymmetry that the structure's symmetry forbids. Where it makes a site's atoms differ, the largest is given. An NQR line leaves out the hyperfine field of that order, which would split it.", "Our tests had no ²H, and no ¹⁴N in a molecule. Where water or a CH₃, NH₃ or NH₄ group turns, a measured coupling is an average, and can be far smaller.", "The remaining notes are on the crystal's structure and ground state.", "Without a U, the gap in r²SCAN+rVV10 of a compound with moments on an open d shell can be several times too narrow.", "r²SCAN+rVV10 can choose the wrong magnetic order, or give one to a crystal that really has none."], "caution": "Some of these results are doubtful; see the notes after them.", "values": {"sites": {"N1": {"Vzz_1e21_V_per_m2": -5.0, "asymmetry": 0.1, "isotope": "14N", "quadrupole_coupling_size_MHz": 2.47, "highest_NQR_line_MHz": 1.91}, "N2": {"Vzz_1e21_V_per_m2": -5.19, "asymmetry": 0.08, "isotope": "14N", "quadrupole_coupling_size_MHz": 2.56, "highest_NQR_line_MHz": 1.97}, "H1": {"Vzz_1e21_V_per_m2": 2.75, "asymmetry": 0.07, "isotope": "2H", "quadrupole_coupling_size_MHz": 0.19, "highest_NQR_line_MHz": 0.146}, "H2": {"Vzz_1e21_V_per_m2": 2.72, "asymmetry": 0.06, "isotope": "2H", "quadrupole_coupling_size_MHz": 0.188, "highest_NQR_line_MHz": 0.144}, "H3": {"Vzz_1e21_V_per_m2": 2.78, "asymmetry": 0.06, "isotope": "2H", "quadrupole_coupling_size_MHz": 0.192, "highest_NQR_line_MHz": 0.147}, "H4": {"Vzz_1e21_V_per_m2": 2.85, "asymmetry": 0.03, "isotope": "2H", "quadrupole_coupling_size_MHz": 0.197, "highest_NQR_line_MHz": 0.149}, "H5": {"Vzz_1e21_V_per_m2": 2.82, "asymmetry": 0.06, "isotope": "2H", "quadrupole_coupling_size_MHz": 0.195, "highest_NQR_line_MHz": 0.149}, "H6": {"Vzz_1e21_V_per_m2": 2.64, "asymmetry": 0.05, "isotope": "2H", "quadrupole_coupling_size_MHz": 0.183, "highest_NQR_line_MHz": 0.139}, "H7": {"Vzz_1e21_V_per_m2": 2.88, "asymmetry": 0.04, "isotope": "2H", "quadrupole_coupling_size_MHz": 0.199, "highest_NQR_line_MHz": 0.151}, "H8": {"Vzz_1e21_V_per_m2": 2.65, "asymmetry": 0.06, "isotope": "2H", "quadrupole_coupling_size_MHz": 0.183, "highest_NQR_line_MHz": 0.14}, "Cu": {"Vzz_1e21_V_per_m2": -3.56, "asymmetry": 0.61, "Vzz_axis": "at 88° to its shortest bond (to O)", "isotope": "63Cu", "quadrupole_coupling_size_MHz": 19.0, "highest_NQR_line_MHz": 10.1}, "C1": {"Vzz_1e21_V_per_m2": 3.19, "asymmetry": 0.94}, "C2": {"Vzz_1e21_V_per_m2": 3.84, "asymmetry": 0.11}, "C3": {"Vzz_1e21_V_per_m2": 3.34, "asymmetry": 0.16}, "C4": {"Vzz_1e21_V_per_m2": 3.68, "asymmetry": 0.17}, "C5": {"Vzz_1e21_V_per_m2": 3.11, "asymmetry": 0.94}, "C6": {"Vzz_1e21_V_per_m2": 3.96, "asymmetry": 0.05}, "C7": {"Vzz_1e21_V_per_m2": -2.41, "asymmetry": 0.87}, "C8": {"Vzz_1e21_V_per_m2": -2.43, "asymmetry": 0.93}, "C9": {"Vzz_1e21_V_per_m2": 4.0, "asymmetry": 0.04}, "C10": {"Vzz_1e21_V_per_m2": 3.88, "asymmetry": 0.08}, "C11": {"Vzz_1e21_V_per_m2": 3.18, "asymmetry": 0.11}, "C12": {"Vzz_1e21_V_per_m2": 3.39, "asymmetry": 0.29}, "C13": {"Vzz_1e21_V_per_m2": 3.01, "asymmetry": 0.85}, "C14": {"Vzz_1e21_V_per_m2": 4.02, "asymmetry": 0.03}, "C15": {"Vzz_1e21_V_per_m2": 2.8, "asymmetry": 0.99}, "C16": {"Vzz_1e21_V_per_m2": 3.31, "asymmetry": 0.28}, "O1": {"Vzz_1e21_V_per_m2": -16.7, "asymmetry": 0.09, "isotope": "17O", "quadrupole_coupling_size_MHz": 10.3, "highest_NQR_line_MHz": 3.09}, "O2": {"Vzz_1e21_V_per_m2": -16.9, "asymmetry": 0.09, "isotope": "17O", "quadrupole_coupling_size_MHz": 10.4, "highest_NQR_line_MHz": 3.13}, "O3": {"Vzz_1e21_V_per_m2": 10.8, "asymmetry": 0.74, "isotope": "17O", "quadrupole_coupling_size_MHz": 6.66, "highest_NQR_line_MHz": 1.84}, "O4": {"Vzz_1e21_V_per_m2": 10.6, "asymmetry": 0.85, "isotope": "17O", "quadrupole_coupling_size_MHz": 6.56, "highest_NQR_line_MHz": 1.78}, "Cl1": {"Vzz_1e21_V_per_m2": 35.8, "asymmetry": 0.13, "isotope": "35Cl", "quadrupole_coupling_size_MHz": 70.8, "highest_NQR_line_MHz": 35.5}, "Cl2": {"Vzz_1e21_V_per_m2": 35.5, "asymmetry": 0.13, "isotope": "35Cl", "quadrupole_coupling_size_MHz": 70.2, "highest_NQR_line_MHz": 35.2}}}, "structure": {"cell": {"a": 5.161, "b": 17.159, "c": 8.071, "beta": 91.15}, "sites": [["N", "2a", 0.0255, 0, 0.256], ["N", "2a", 0.1305, 0.8565, 0.184], ["H", "2a", 0.0198, 0.76, 0.0494], ["H", "2a", 0.0317, 0.1822, 0.405], ["H", "2a", 0.2168, 0.5932, 0.7855], ["H", "2a", 0.2881, 0.2407, 0.6453], ["H", "2a", 0.3897, 0.6784, 0.1564], ["H", "2a", 0.3539, 0.3753, 0.555], ["H", "2a", 0.4313, 0.1286, 0.55], ["H", "2a", 0.4408, 0.4925, 0.4985], ["Cu", "2a", 0.138, 0.4281, 0.8993], ["C", "2a", 0.0457, 0.5737, 0.7176], ["C", "2a", 0.0531, 0.9527, 0.7312], ["C", "2a", 0.0938, 0.1223, 0.3886], ["C", "2a", 0.1284, 0.8666, 0.6898], ["C", "2a", 0.1623, 0.7824, 0.1377], ["C", "2a", 0.2136, 0.9949, 0.8465], ["C", "2a", 0.2391, 0.971, 0.3328], ["C", "2a", 0.2988, 0.8899, 0.2923], ["C", "2a", 0.3141, 0.0927, 0.4676], ["C", "2a", 0.3539, 0.8356, 0.77], ["C", "2a", 0.3683, 0.738, 0.1976], ["C", "2a", 0.3885, 0.0162, 0.44], ["C", "2a", 0.4342, 0.9621, 0.9176], ["C", "2a", 0.455, 0.2725, 0.6929], ["C", "2a", 0.4947, 0.3794, 0.123], ["C", "2a", 0.4889, 0.3493, 0.6438], ["O", "2a", 0.0095, 0.3312, 0.4103], ["O", "2a", 0.1415, 0.4795, 0.3374], ["O", "2a", 0.2907, 0.3539, 0.0479], ["O", "2a", 0.4137, 0.496, 0.9783], ["Cl", "2a", 0.1422, 0.0919, 0.8849], ["Cl", "2a", 0.4406, 0.74, 0.735]], "relaxed_in": "r²SCAN+rVV10", "starting_structure": "a measured one from the Crystallography Open Database"}, "ground_state": {"method": "r²SCAN+rVV10", "program": "dft", "energy_above_hull_meV_per_atom": 318, "magnetic_order": "ferromagnetic", "kind_of_order_is_decided_in_this_method": false}, "notes_on_the_results": {"notes": ["By Löwdin's projections, Cu's d orbitals hold 9.30 electrons, and dxy + dx²−y² − (dxz + dyz)/2 − dz² is −0.54, with z along the axis of Vzz. These counts move charge from anions to cations, so they compare only between sites with like neighbours, and to about 0.03 electron. A positive imbalance makes Vzz more positive, but uneven p orbitals, which aren't counted, often outweigh it.", "Where the asymmetry is near 1, Vzz's sign and axis say little.", "The remaining notes are on the crystal's structure and ground state.", "Its volume ends 6% smaller than in the measured structure from which it began. The calculation leaves out thermal and zero-point expansion.", "The magnetic order is undecided, since the lowest states are too close to rank with confidence."]}, "run_times": {"this_property": ["r²SCAN+rVV10 single point with electric field gradients (66 atoms, 56 k-points, spin-polarised): 2.8 min on 16 vCPUs (Intel Xeon).", "r²SCAN+rVV10 single point (66 atoms, 56 k-points, spin-polarised): 3.1 min on 16 vCPUs (Intel Xeon).", "Together these used 93 vCPU-minutes."]}}